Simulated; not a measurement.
{"formula": "NaSmP2S6", "space_group": "P2_1/c", "property": "relaxed structure and ground state", "method": {"name": "rVV10", "program": "VASP 6.6.1", "in_general": "The crystal is relaxed with density functional theory in VASP, a plane-wave PAW code, using rVV10, a nonlocal van der Waals functional, with spin. DFT starts from a learned potential's guess (PET-MAD or PET-OMat) where that lies near the starting structure, and from the starting structure too where the guess goes far. A few collinear magnetic orders are tried wherever a moment survives, and the relaxation keeps the starting symmetry unless such an order lowers it. All this is at 0 K, for perfectly ordered crystals, without zero-point energy, spin–orbit coupling or a Hubbard U. VASP gives the energies, forces and stresses, and our own optimiser moves the atoms and the cell, with the stress corrected for the finite cutoff.", "caveats": ["Sm's empty 4f level may really lie below the conduction band, and narrow the gap.", "Holding 4f in the core can leave false steps in formation energy against La and Lu, which keep it in the valence. We haven't measured them in rVV10. A frozen 4f shell overstates the lanthanides' contraction. In our r²SCAN tests against measured cells, insulators' volumes were typically 2% too large with Pr or Nd and 1 to 2% too small with Dy to Tm, against 0.5% too large with Y, La or Lu.", "Our PAW files hold the 4f electrons of Sm in the core, as those of a trivalent ion, so its 4f moments and levels are left out unless a method treats that shell by name."]}, "notes": ["Sm is calculated as trivalent, with its 4f electrons held in the core, so their moment and levels are left out."], "structure": {"cell": {"a": 11.641, "b": 7.342, "c": 11.137, "beta": 111.1}, "sites": [["Na", "4e", 0.1415, 0.1095, 0.3816], ["Sm", "4e", 0.3479, 0.6113, 0.5919], ["P", "4e", 0.1865, 0.6156, 0.2457], ["P", "4e", 0.3203, 0.1058, 0.7479], ["S", "4e", 0.0774, 0.5043, 0.3312], ["S", "4e", 0.1162, 0.7031, 0.0595], ["S", "4e", 0.2122, 0.1994, 0.1307], ["S", "4e", 0.3027, 0.6842, 0.8532], ["S", "4e", 0.4047, 0.1912, 0.9359], ["S", "4e", 0.4481, 0.5169, 0.1834]], "relaxed_in": "rVV10", "starting_structure": "a measured one from the Crystallography Open Database", "before_relaxation": {"space_group": "P2_1/c", "cell": {"a": 11.579, "b": 7.299, "c": 11.072, "beta": 111.3}, "sites": [["Na", "4e", 0.1397, 0.109, 0.3791], ["Sm", "4e", 0.3461, 0.6099, 0.5906], ["P", "4e", 0.1927, 0.6145, 0.2493], ["P", "4e", 0.3232, 0.1036, 0.7495], ["S", "4e", 0.0879, 0.5068, 0.3385], ["S", "4e", 0.1191, 0.7004, 0.0651], ["S", "4e", 0.216, 0.2029, 0.1333], ["S", "4e", 0.307, 0.6853, 0.8547], ["S", "4e", 0.407, 0.1877, 0.9356], ["S", "4e", 0.4491, 0.5197, 0.1857]]}}, "values": {"volume_Å3_per_atom": 22.2, "density_g_per_cm3": 3.2, "formation_energy_eV_per_atom": -0.973, "band_gap_eV": 2.64, "least_direct_gap_eV": 2.7, "magnetic_order_without_4f_moments": "none"}, "measured": ["Measured at an unlisted temperature: a = 11.579 Å, b = 7.299 Å, c = 11.072 Å and β = 111.30° (Goh et al., Journal of Solid State Chemistry 160, 195, 2001; COD 1526110). The relaxed volume is 1.9% larger. In the measured cell, the relaxed fractional coordinates put every atom within 0.12 Å of its measured place."], "notes_on_the_results": {"notes": ["Relaxed NaSmP₂S₆: space group P2_1/c, 40 atoms in the primitive cell, 22.20 Å³ per atom, 3.20 g/cm³", "Neighbours: Na has 8 S at 2.89 to 3.36 Å [1 more S at 4.03 Å]. Sm has 9 S at 2.89 to 3.52 Å. P1 and P2 have 3 S at 2.01 to 2.08 Å and 1 P at 2.25 Å. S1 has 1 P at 2.01 Å, 2 Na at 2.89 and 3.00 Å and 1 Sm at 3.52 Å. S2 and S3 have 1 P at 2.04 Å, 1 Sm at 2.89 to 2.93 Å and 2 Na at 2.95 to 3.36 Å. S4 and S5 have 1 P at 2.06 Å, 2 Sm at 2.93 to 3.18 Å and 1 Na at 2.95 to 3.25 Å. S6 has 1 P at 2.08 Å and 2 Sm at 2.92 and 3.00 Å. The shortest Na–P distance is 3.56 Å and Sm–P 3.58 Å.", "Formation energy: −0.973 eV per atom, from bcc Na (space group Im-3m), rhombohedral Sm (space group R-3m), black P (space group Cmce; measured enthalpies usually start from red P or else from white P, which lies higher) and orthorhombic S₈ (space group Fddd).", "Holding 4f in the core can leave false steps in formation energy against La and Lu, which keep it in the valence. We haven't measured them in rVV10. A frozen 4f shell overstates the lanthanides' contraction. In our r²SCAN tests against measured cells, insulators' volumes were typically 2% too large with Pr or Nd and 1 to 2% too small with Dy to Tm, against 0.5% too large with Y, La or Lu. Sm's empty 4f level may really lie below the conduction band, and narrow the gap.", "Magnetism: no moments survive from a start with parallel spins. Sm's 4f moment is left out, since its 4f electrons are held in the core.", "Band gap (rVV10): 2.64 eV, indirect, from a point near k = (0.37, 0.24, −0.38) to Γ. The least direct gap is 2.70 eV, at Γ. Here k is in the reciprocal axes of the conventional cell."]}, "run_times": {"this_calculation": ["The learned potential PET-OMat, first guess at the structure, which DFT may not use (40 atoms): 16 s on 4 vCPUs (AMD EPYC).", "VASP, rVV10 single point, 2 runs (40 atoms): 1.7 min (9 k-points, spin-polarised, light settings) and 3.5 min (24 k-points) on 32 vCPUs.", "The learned potential PET-OMat, finite-difference Hessian to precondition DFT's relaxation (40 atoms): 13 s on 4 vCPUs (AMD EPYC).", "VASP, rVV10 relaxation (40 atoms, 9 k-points, 5 steps): 7.0 min on 32 vCPUs (AMD EPYC).", "VASP, rVV10 single point with band energies (40 atoms, 12 k-points, bands at 91 k-points): 14 min on 32 vCPUs (Intel Xeon).", "Together these used 14 vCPU-hours."]}}